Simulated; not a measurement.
{"formula": "Pd5SnP", "space_group": "P4/mmm", "property": "surface energy and work function", "of": {"face": "(1 1 2)", "termination": "2 Pd, with PdSnP at 0.21 Å beneath it as cut"}, "method": {"name": "r²SCAN on a slab", "program": "dft", "known_error": "In our r²SCAN tests, work functions were 0.2 eV too low on average and up to 0.7 (37 faces of 16 crystals), and five elements' mean surface energies within 21% of measurement; compounds' are untested."}, "notes": ["The surface stress is rough: in our test on one face of a metal, it went from 0.8 to 1.9 N/m with the mesh and the thickness.", "The cut breaks 20.0 Pd–Pd (2.80 to 2.87 Å), 12.0 Pd–Sn (2.80 to 2.87 Å) and 8.0 Pd–P (2.43 Å) bonds per nm², for the two new faces together.", "The slab is bare and stoichiometric. A learned potential (PET-OMat) chose its cut and starting positions, from which r²SCAN relaxed it. A reconstruction may have been missed, and no other thickness was tried.", "The values leave out spin–orbit coupling."], "structure": {"cell": {"a": 3.958, "c": 6.969}, "sites": [["Pd", "1a", 0, 0, 0], ["Pd", "4i", 0, 0.5, 0.2989], ["Sn", "1c", 0.5, 0.5, 0], ["P", "1b", 0, 0, 0.5]], "relaxed_in": "r²SCAN", "starting_structure": "a calculated one from the Materials Project", "slab": {"atoms": 35, "thickness_A": 10.9, "surface_cell": {"a": 5.6, "b": 8.94, "gamma": 90.0}}}, "values": {"surface_energy_J_per_m2": 1.19, "work_function_eV": 4.77, "tensile_surface_stress_averaged_over_directions_N_per_m": 2.5, "outer_atoms_move_out_from_slab_middle_A": {"Pd": -0.1}}, "ground_state": {"method": "r²SCAN", "program": "dft", "energy_above_hull_meV_per_atom": 0, "magnetic_order": "none"}, "run_times": {"this_property": ["The learned potential PET-OMat, first guess at the structure, which DFT may not use (7 atoms): 9 s on 4 vCPUs (AMD EPYC).", "The learned potential PET-OMat, screening and relaxations of candidate slabs, 3 runs (at most 112 atoms): from 40 s (1 face) to 2.8 min (13 faces) on 16 vCPUs (AMD EPYC), summing to 4.1 min.", "r²SCAN relaxation in a fixed cell, 5 runs (cell with vacuum): from 34 s (28 atoms, 49 k-points, 5 steps) to 98 s (56 atoms, 30 k-points, 4 steps) on 16 vCPUs (AMD EPYC), summing to 4.4 min.", "r²SCAN single point, 7 runs: from 16 s (14 atoms, 10×10×10 k-mesh) to 1.9 min (56 atoms, 56 k-points, cell with vacuum) on 16 vCPUs (AMD EPYC), summing to 5.4 min.", "r²SCAN single point, 2 runs (7 atoms): 36 s (1,904 k-points) and 84 s (2,100 k-points) on 4 vCPUs (AMD EPYC).", "Together these used 3.9 vCPU-hours.", "These runs were for 5 cuts of its faces together."]}}